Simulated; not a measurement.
{"formula": "Cd4TeS3", "space_group": "R3m", "property": "infrared spectrum", "method": {"name": "r²SCAN+rVV10, from the harmonic vibrations at Γ and the Born charges, with the response to a field in r²SCAN", "program": "dft", "known_error": "In our tests of r²SCAN on 200 measured infrared and Raman lines of 41 crystals, half of the frequencies were within 1.6% and nine in ten within 7%, soft ones worst, but no intensity was compared with a measurement."}, "notes": ["By symmetry, the optical modes are 7A1 + 7E, seen in both Raman and infrared spectra.", "Only a few kinds of bond are examined in naming a mode's motion, so it may also stretch others.", "The lines are at their harmonic, transverse frequencies. Stability away from Γ wasn't calculated. Intensities are areas, averaged over directions and for a mole of the formula as it's written. A relative one has the largest as 100. Brackets give the direction of the field that is absorbed. Only the main shares of the kinetic energy are given.", "The remaining notes are on the crystal's structure and ground state.", "With spin–orbit coupling a gap in r²SCAN+rVV10 is usually too narrow, so it needn't be nearer the real one than the gap without."], "caution": "Some of these results are doubtful; see the notes after them.", "structure": {"cell": {"a": 4.249, "c": 41.767}, "sites": [["Cd", "3a", 0, 0, 0], ["Cd", "3a", 0, 0, 0.2364], ["Cd", "3a", 0, 0, 0.4906], ["Cd", "3a", 0, 0, 0.745], ["Te", "3a", 0, 0, 0.3038], ["S", "3a", 0, 0, 0.0603], ["S", "3a", 0, 0, 0.5514], ["S", "3a", 0, 0, 0.8058]], "relaxed_in": "r²SCAN+rVV10", "starting_structure": "a calculated one from the Alexandria database"}, "values": {"infrared_active_lines": 14, "strongest_line_cm-1": null}, "ground_state": {"method": "r²SCAN+rVV10", "program": "dft", "energy_above_hull_meV_per_atom": 39, "magnetic_order": "none"}, "notes_on_the_results": {"notes": ["In r²SCAN+rVV10 the least direct gap is only 0.21 eV, under our limit of 0.3 eV, below which the response to a field may not be converged. So the spectrum's numbers are only as calculated, and none but the number of lines counts as a value.", "The Born charges, as means over directions and each element's atoms, are 2.21 for Cd, −1.85 for Te and −2.33 for S.", "Spin–orbit coupling closes the gap in r²SCAN+rVV10, so these values, which leave it out, may be far off.", "The remaining notes are on the crystal's structure and ground state.", "In r²SCAN+rVV10, a gap as narrow as this crystal's is often half the real one, or less."]}, "run_times": {"this_property": ["r²SCAN+rVV10 finite-difference Γ-point phonons with their ground state (8 atoms, 196 k-points): 1.8 min on 16 vCPUs (AMD EPYC).", "r²SCAN DFPT permittivity and Born charges with their ground state (8 atoms, 196 k-points, 392-point k-mesh for the density and further k-points of its own for the field's response): 97 s on 4 vCPUs (AMD EPYC 9R45).", "Together these used 35 vCPU-minutes."]}}